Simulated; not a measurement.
{"formula": "AgBC4N4", "space_group": "P-43m", "property": "lattice thermal conductivity", "of": {"temperature_K": 300}, "method": {"name": "the phonons' Boltzmann equation by relaxation times, with three-phonon and isotope scattering, and wave-like tunnelling between branches, on forces from r²SCAN", "program": "The DFT code and phono3py 4.13, with our own scripts for the force constants", "known_error": "In our tests near 300 K, some in PBEsol, crystals that were too anharmonic for this method or had imaginary modes came out at 0.3 to 4 times the measured value."}, "notes": ["The crystal is taken as perfectly ordered, and any mixing of its elements on one kind of site, as in a solid solution, would usually lower the conductivity, and greatly if their masses differ widely.", "The remaining notes are on the crystal's structure and ground state.", "The gap in r²SCAN is typically 20 to 30% too narrow, by our tests."], "caution": "Some of these results are doubtful; see the notes after them.", "values": {"conductivity_W_per_m_K": null}, "structure": {"cell": {"a": 5.744}, "sites": [["Ag", "1a", 0, 0, 0], ["B", "1b", 0.5, 0.5, 0.5], ["C", "4e", 0.3408, 0.3408, 0.3408], ["N", "4e", 0.2251, 0.2251, 0.2251]], "relaxed_in": "r²SCAN", "starting_structure": "a calculated one from the Materials Project"}, "ground_state": {"method": "r²SCAN", "program": "dft", "energy_above_hull_meV_per_atom": 585, "magnetic_order": "none"}, "notes_on_the_results": {"notes": ["The conductivity isn't settled, since the fitted force constants give imaginary phonons, among them one of 4i cm⁻¹ at R (in the Brillouin zone of P-43m), with 51% of its kinetic energy on Ag, 23% on N and 21% on C, which may be the fit's error or a real instability.", "With the imaginary modes simply left out, phono3py gives 1.8 W/(m K) at 300 K, as a mean over directions. That is by relaxation times and tunnelling, and without four-phonon scattering. It may be far off, and counts as no value. In our test in DFT, five real crystals with modes of up to 110i cm⁻¹ came out at 0.3 to 1.9 times their measured conductivities.", "Its harmonic spectrum, by frozen waves, leaves it unsettled whether any mode is imaginary. The lowest came out at 6i cm⁻¹ at R."]}, "run_times": {"this_property": ["Drawing of randomly displaced supercells: 1 s on 4 vCPUs (AMD EPYC).", "r²SCAN single point, 44 runs: from 13 s (30 atoms, 6 k-points) to 27 s (40 atoms, 9 k-points) on 4 vCPUs (AMD EPYC), summing to 14 min.", "r²SCAN single point, 28 runs: from 8 s (50 atoms, 6 k-points) to 18 s (50 atoms, 9 k-points) on 16 vCPUs (AMD EPYC), summing to 5.7 min.", "r²SCAN DFPT permittivity and Born charges with their ground state (10 atoms, 54 k-points, further k-points of its own for the field's response): 14 s on 4 vCPUs (AMD EPYC).", "phono3py, harmonic phonons, after a fit of force constants to given forces (10 atoms, 729 q-points): 8 s on 16 vCPUs (Intel Xeon).", "phono3py, phonon Boltzmann transport by relaxation times with three-phonon scattering, after a fit of force constants to given forces (10 atoms, 729 q-points): 21 s on 16 vCPUs (Intel Xeon).", "Together these used 2.6 vCPU-hours."]}}